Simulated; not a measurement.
{"material": "amorphous Al₀.₆Ta₀.₄O₁.₉ on 4H-SiC", "family": "amorphous insulators on GaN and silicon carbide", "design": {"channel": "4H-SiC", "host": "Al", "guest": "Ta", "share": 0.4, "nitrogen": 0}, "what": "band alignment of amorphous Al₀.₆Ta₀.₄O₁.₉ on 4H-SiC(0001)", "method": "The line-up is the mean of 10 stacks in r²SCAN, and the insulator's edges are the median of 6 vibrating cells in dielectric-dependent PBE0. All were quenched with the learned potential PET-MAD. The channel's edges are HSE06's, with spin–orbit coupling. The code is our DFT code, but for the channel's lattice and spin–orbit shift and the permittivity, which are VASP's. The interfaces are abrupt, with no interlayer. A stack has a gap if r²SCAN gives it over 0.3 eV at its one k-point. The others are averaged in, and the barriers are unsound if they are the majority. The optical permittivity is from r²SCAN in VASP.", "check_against_measurements": {"summary": "Barriers for holes were compared with 18 photoemission values from three groups, mostly of simple oxides on GaN. A change of insulator within one group's values was 0.63 eV off, against 1.03 eV for predicting no change, but among the metal oxides alone it was hardly better than predicting no change. Barriers for electrons failed the same check (1.6 eV off, no better than no change), and oxynitrides, the interface's own dipole and the other properties are unchecked.", "properties": {"barrier for holes": {"bar": "missed, with an error in a change of 0.63 eV, where 0.5 was allowed and predicting no change gives 1.03", "least_change_taken_as_resolved": "0.65 eV"}}, "failed": {"barrier for electrons": "an error in a change of 1.63 eV, against a bar of 0.50 and 1.60 for predicting no change"}}, "known_limit": "Against 12 measured cases on GaN and SiC, ten of this method's conduction edges were within about 0.8 eV, as often high as low. MgO's was about 3 eV too low, and that of an oxide of Al and Ti 1.5 eV too high. So a change in the barrier for electrons between insulators was no better than predicting none.", "caveats": ["By our own rule, a cell is partly crystallised if its cations' strongest Bragg peak is over half a perfect crystal's. Glassy ones have 0.15 to 0.4 of it, and some lie between.", "The hybrid's gaps of these glasses can miss those of real films by about 2 eV either way. Silica's is 9.9 eV against a measured 8.9 (Afanas'ev and Stesmans, 2000), and MgO's barriers on GaN are 2.3 eV for holes and 0.1 for electrons, against a measured 1.2 and 2.8 (Supardan and colleagues, 2019)."], "against_photoemission": "This very pair wasn't compared. In the check's Al₂O₃ on 4H-SiC, the insulator's conduction edge over the channel's valence edge is 0.82 eV below one group's measured value, and the barrier for holes is 0.71 eV above one group's measured value. This design may miss by another amount.", "percent_of_stacks_with_a_gap": 100.0, "channel_gap_ev": 3.137, "values": {"electron_barrier_ev": 0.766, "hole_barrier_ev": 2.584, "insulator_gap_ev": 6.488, "density_g_cm3": 4.99, "optical_permittivity": 3.123}, "standard_errors_of_sampling": {"electron_barrier_ev": 0.118, "hole_barrier_ev": 0.091, "insulator_gap_ev": 0.125, "density_g_cm3": 0.062, "optical_permittivity": 0.029}, "partly_crystallised_but_counted_with_the_rest": {"stacks": "0 of 10", "cells_of_the_glass": "0 of 6"}, "definitions": "The barrier for holes is the channel's valence edge less the insulator's, and that for electrons is the insulator's conduction edge less the channel's. By our own rule, the glass's valence edge passes over one filled level for every 20 anions, which in oxides usually puts it 0.2 to 0.7 eV under the highest, and with nitrogen can put it further. Its conduction edge passes over up to as many empty levels that are spread over fewer than ten atoms.", "run_times": ["r²SCAN and HSE06 on the channel's crystal in our DFT code (8 atoms): 8 s on 16 vCPUs (Intel Xeon).", "melt, quench and vibrations of the glass with PET-MAD, 6 runs (110 atoms): 2,132 to 2,252 s each on 4 vCPUs (AMD EPYC).", "r²SCAN relaxation of the glass in our DFT code, 6 runs (110 atoms): 205 to 323 s each on 16 vCPUs (AMD EPYC, Intel Xeon).", "levels of the glass in our DFT code, once with HSE06 and twice with dielectric-dependent PBE0, 6 runs (110 atoms): 183 to 778 s each on 16 vCPUs (AMD EPYC, Intel Xeon).", "melt and quench of the insulator on the channel with PET-MAD, 10 runs (284 atoms): 673 to 5,491 s each on 16 vCPUs (AMD EPYC, Intel Xeon).", "r²SCAN relaxation of the stack in our DFT code, 10 runs (380 atoms): 177 to 389 s each on 16 vCPUs (AMD EPYC, Intel Xeon)."]}